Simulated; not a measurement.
{"formula": "As2Se2S", "space_group": "R-3m", "property": "surface energy and band edges", "of": {"face": "(1 0 -1 4)", "termination": "As, with Se at 0.92 Å beneath it as cut"}, "method": {"name": "r²SCAN+rVV10 on a slab, with HSE06 for the band edges that are marked so", "program": "dft", "known_error": "In our tests on ten faces, ionisation energies were on average 0.4 eV off in HSE06 and 0.8 in r²SCAN, and up to 1.1 and 1.7 too low (MgO), and seven faces' affinities 0.3 and 0.4 eV off on average, and up to 0.9 and 1.2; the surface energy is untested."}, "notes": ["Layers, chains or molecules can stay where the learned potential left them, with forces under the limit, so the outer atoms' moves are unsure.", "The cut breaks 10.6 As–S (2.70 Å) and 5.3 As–Se (2.60 Å) bonds per nm², for the two new faces together.", "The slab is bare and stoichiometric. A learned potential (PET-OMat) chose its cut and starting positions, from which r²SCAN+rVV10 relaxed it, with its middle held. A reconstruction may have been missed."], "caution": "Some of these results are doubtful; see the notes after them.", "values": {"surface_energy_J_per_m2": null, "ionisation_energy_eV": 5.06, "electron_affinity_eV": 4.45, "ionisation_energy_hse06_eV": 5.18, "electron_affinity_hse06_eV": 4.32, "gap_at_face_eV": 0.61, "tensile_surface_stress_averaged_over_directions_N_per_m": 0.0, "outer_atoms_move_out_from_slab_middle_A": {"As": -0.36}}, "structure": {"cell": {"a": 3.718, "c": 27.74}, "sites": [["As", "6c", 0, 0, 0.3924], ["Se", "6c", 0, 0, 0.2212], ["S", "3a", 0, 0, 0]], "relaxed_in": "r²SCAN+rVV10", "starting_structure": "a calculated one from the Alexandria database", "slab": {"atoms": 40, "thickness_A": 23.4, "surface_cell": {"a": 3.72, "b": 10.19, "gamma": 90.0}}}, "ground_state": {"method": "r²SCAN+rVV10", "program": "dft", "energy_above_hull_meV_per_atom": 46, "magnetic_order": "none"}, "notes_on_the_results": {"notes": ["Relaxed in a learned potential, the crystal would itself distort in this face's cell. That may have lowered the surface energy by up to 0.03 J/m², so it isn't given as a value. The slab's free planes may have distorted too, so its other values are less sure.", "The surface stress isn't converged with thickness: a thinner slab gives 0.4 N/m.", "The remaining notes are on the crystal's structure and ground state.", "Another structure of this formula, one from our own calculations in space group P1, lies 44 meV per atom below the crystal.", "At its size, the gap in r²SCAN+rVV10 is typically 20 to 40% too narrow, by our tests, and can be under half the real one."]}, "run_times": {"this_property": ["The learned potential PET-OMat, first guess at the structure, which DFT may not use (5 atoms): 9 s on 4 vCPUs (AMD EPYC).", "The learned potential PET-OMat, screening and relaxations of candidate slabs, 3 runs (at most 128 atoms): from 48 s (1 face) to 2.9 min (14 faces) on 16 vCPUs (AMD EPYC), summing to 4.6 min.", "r²SCAN+rVV10 relaxation in a fixed cell (10 atoms, 36 k-points, cell with vacuum, 4 steps): 10 s on 4 vCPUs (Intel Xeon).", "r²SCAN+rVV10 relaxation in a fixed cell, 5 runs (cell with vacuum): from 7 s (15 atoms, 36 k-points, 2 steps) to 75 s (45 atoms, 12 k-points, 9 steps) on 16 vCPUs (AMD EPYC), summing to 3.6 min.", "r²SCAN+rVV10 single point, 6 runs: from 8 s (10 atoms, 64 k-points, cell with vacuum) to 36 s (5 atoms, 336 k-points) on 4 vCPUs (Intel Xeon), summing to 87 s.", "r²SCAN+rVV10 single point, 6 runs (cell with vacuum): from 12 s (30 atoms, 10 k-points) to 38 s (45 atoms, 24 k-points) on 16 vCPUs (AMD EPYC), summing to 2.2 min.", "r²SCAN+rVV10 single point with band energies, 3 runs (cell with vacuum): from 8 s (15 atoms, 64 k-points, bands at 16 k-points) to 67 s (45 atoms, 24 k-points, bands at 26 k-points) on 16 vCPUs (AMD EPYC), summing to 1.7 min.", "r²SCAN+rVV10 single point with band energies, 2 runs (5 atoms, bands at 1 k-point): 6 s (147 k-points) and 6 s (200 k-points) on 4 vCPUs (Intel Xeon).", "HSE06 single point with band energies (5 atoms, 147 k-points, bands at 5 k-points): 14 s on 16 vCPUs (AMD EPYC).", "HSE06 single point, 3 runs (cell with vacuum): from 9 s (10 atoms, 25 k-points) to 72 s (30 atoms, 10 k-points) on 16 vCPUs (AMD EPYC), summing to 2.3 min.", "Together these used 4.0 vCPU-hours.", "These runs were for 3 cuts of its faces together."]}}